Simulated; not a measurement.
{"formula": "Zn3In2O6", "space_group": "R3m", "property": "second-order optical susceptibility", "method": {"name": "r²SCAN perturbation theory to third order, for the electrons at low frequency with the ions held", "program": "The DFT code, with our own scripts for the figures over directions", "known_error": "In our tests on CdTe, ZnGeP₂, GaAs and ZnO, whose gaps in r²SCAN are under 1.5 eV, the largest entries were 1.2, 1.2, 1.35 and 3.2 times those measured with infrared light (ZnO's by Zu et al., arXiv:2304.14532), and a smaller entry was far rougher."}, "notes": ["The response has local fields but no excitons, and keeps r²SCAN's own gap, which is about 1.1 eV on its k-mesh, though a mesh can miss the band edges.", "d is half of χ⁽²⁾, in Voigt's notation with x along a and z along c. Symmetry, and Kleinman's at low frequency, gives the entries that aren't listed, and all change sign in the inverted crystal.", "A powder's d is Kurtz and Perry's root mean square over orientations, which ignores phase matching. The largest d is a size, without its sign.", "r²SCAN can make the gap of an oxide of Zn far too narrow and the electrons' response too large, as in our tests it made ZnO's d₃₃ three times what Zu et al. (arXiv:2304.14532) measured.", "The remaining notes are on the crystal's structure and ground state.", "The gap of an oxide of Zn, Cd, In or tetravalent Sn in r²SCAN is often half the real one."], "caution": "The crystal's structure or ground state is in some doubt; see the notes after the results.", "structure": {"cell": {"a": 3.409, "c": 41.712}, "sites": [["Zn", "3a", 0, 0, 0], ["Zn", "3a", 0, 0, 0.1312], ["Zn", "3a", 0, 0, 0.5239], ["In", "3a", 0, 0, 0.2619], ["In", "3a", 0, 0, 0.3992], ["O", "3a", 0, 0, 0.0673], ["O", "3a", 0, 0, 0.1784], ["O", "3a", 0, 0, 0.3471], ["O", "3a", 0, 0, 0.452], ["O", "3a", 0, 0, 0.571], ["O", "3a", 0, 0, 0.9536]], "relaxed_in": "r²SCAN", "starting_structure": "a calculated one from the Alexandria database"}, "values": {"powder_d_pm_per_V": 5.31, "largest_d_with_pump_and_harmonic_polarised_alike_pm_per_V": 12.0, "light_polarised_for_that_d": "along c", "d_pm_per_V": {"d33": -12.0, "d31": 3.13, "d22": -2.08}, "refractive_indices_for_light_polarised": {"across c": 2.117, "along c": 2.099}, "miller_ratio_pm_per_V": 0.129}, "ground_state": {"method": "r²SCAN", "program": "dft", "energy_above_hull_meV_per_atom": 84, "magnetic_order": "none"}, "notes_on_the_results": {"notes": ["Miller's ratio is the powder's d over the cube of the mean linear susceptibility. The run bounds its own numerical error at 0.01 pm/V in an entry of d.", "The remaining notes are on the crystal's structure and ground state.", "Another structure of this formula, one from the Materials Project in space group P2_1/m, lies 44 meV per atom below the crystal."]}, "run_times": {"this_property": ["r²SCAN DFPT Raman tensors and χ⁽²⁾ with their ground state (11 atoms, 100 k-points, 675-point k-mesh for the density and further k-points of its own for the field's response): 11 min on 16 vCPUs (Intel Xeon)."]}}